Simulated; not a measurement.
{"formula": "Ta2S", "space_group": "P4/nmm", "property": "orbital make-up of the electronic states", "method": {"name": "r²SCAN+rVV10, with Löwdin's projections of the states", "program": "our DFT code", "known_error": "In our tests on 61 crystals, our DFT code and VASP agreed within 0.05 eV on a centre and 1 point on a share nine times in ten, but another choice of orbitals often changes a share by 10 to 60% of itself, and typically moves a centre by 0.1 eV, or by 0.3 for an early metal's d and 0.7 for a metal's p."}, "notes": ["Our DFT code projects the states on free atoms' orbitals, made orthogonal by Löwdin's method, and our own script averages over energy, so counts and shares are approximate.", "A shell's centre is the mean energy of the middle 80% of its filled states, over all its element's atoms, and its marks are the means around their 10% and 90% points. Its count includes its share of the bonds, so a formally empty shell has one too.", "Energies are from the Fermi level, and states are counted down to −17 eV. A shell may have gaps between its marks, so its centre is a mean and needn't be a level. Weight in a distant band can pull a mark far out, and the centre too.", "Densities of states are of both spins, and are converged to about 5%, except beside narrow peaks and in dips. Those at the Fermi level are averaged over about 0.1 eV, so beside a steep edge they take in its tail.", "The rest of the states lies in shells that aren't named, such as most elements' outer s, or in no orbital, as between the atoms. Most metals' empty p shells aren't projected on, so their neighbours' counts and shares take in part of that weight.", "These states are calculated without spin–orbit coupling, which would split Ta 5d."], "values": {"filled_shells": {"Ta 5d": {"electrons_per_atom": 4.0, "centre_eV": -2.85, "lower_mark_eV": -6.8, "upper_mark_eV": -0.8}, "S 3p": {"electrons_per_atom": 4.4, "centre_eV": -5.88, "lower_mark_eV": -7.9, "upper_mark_eV": -3.1}}, "states_at_the_fermi_level_per_eV_per_atom": 0.61, "mean_states_per_eV_per_atom_in_ranges_from_the_fermi_level": {"−1.5 to 0 eV": 0.52, "−0.3 to 0 eV": 0.4, "0 to 0.3 eV": 0.53, "0 to 1.5 eV": 0.62}, "shares_at_the_fermi_level_percent": {"Ta 5d": 86, "S 3p": 6, "the rest": 8}, "states_at_the_fermi_level_per_eV_per_atom_of_its_element": {"Ta 5d": 0.79, "S 3p": 0.11}}, "structure": {"origin_choice": 2, "cell": {"a": 3.309, "c": 9.259}, "sites": [["Ta", "2c", 0.25, 0.25, 0.0839], ["Ta", "2c", 0.25, 0.25, 0.7314], ["S", "2c", 0.25, 0.25, 0.3733]], "relaxed_in": "r²SCAN+rVV10", "starting_structure": "a calculated one from the Alexandria database"}, "ground_state": {"method": "r²SCAN+rVV10", "program": "our DFT code", "energy_above_hull_meV_per_atom": 50, "magnetic_order": "none"}, "notes_on_the_results": {"notes": ["Within 1.5 eV of the Fermi level the density of states, per eV and atom and averaged over about 0.1 eV, is highest (0.94) at −1.45 eV. It stays above half of that from −2.93 to −0.88 eV, which reaches beyond those 1.5 eV. Within 1.5 eV of the Fermi level it is lowest (0.32) at −0.40 eV.", "The remaining notes are on the crystal's structure and ground state.", "Another structure of this formula, a measured one (COD 2106954) in space group Pbcm, lies 28 meV per atom below the crystal.", "Spin–orbit coupling takes the ground state's density of states at the Fermi level from 0.61 to 0.48 per eV per atom."]}, "run_times": {"this_property": ["Our DFT code, r²SCAN+rVV10 single point with density of states (6 atoms, 484 k-points, 2,800-point k-mesh for the density of states): 9 s on 16 vCPUs (AMD EPYC)."]}}